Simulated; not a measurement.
{"formula": "IrAs3", "space_group": "Im-3", "property": "the thermal expansion, the Grüneisen parameter, and the volume and bulk modulus when warm", "method": {"name": "quasi-harmonic phonons, starting from the crystal as relaxed in r²SCAN", "program": "The DFT code; the learned potential PET-OMAD; the learned potential PET-MAD; the learned potential PET-OMat", "settings": {"functional": "PBEsol", "axes": false}, "run_in": "PBEsol", "by_quantity": ["bulk modulus: PBEsol, Reuss's bound at 300 K, on the crystal relaxed again in that", "Grüneisen parameter, linear thermal expansion: PBEsol, quasi-harmonic to first order, at 300 K, on the crystal relaxed again in that", "heat capacity: PBEsol, quasi-harmonic to first order, at constant pressure, with the electrons' part, if any, at 300 K, on the crystal relaxed again in that", "mean linear thermal expansion: PBEsol, quasi-harmonic to first order, on the crystal relaxed again in that"], "in_general": "Phonons at a few wavevectors are calculated with the crystal pulled and pushed, after relaxing it in the chosen functional. Grüneisen's relation gives the expansion, at the volume of 0 K. Further anharmonicity and magnetic disorder are left out. For 50 simple crystals at 300 K, PBEsol and r²SCAN were typically 5–10% off measurement, and one time in ten a quarter off (Adachi, 2009; Corruccini and Gniewek, 1961; others). The DFT code gives the forces and stresses. Our own scripts take the compliance and the phonons by finite differences, and sum over the modes. Learned potentials, on structures that they relaxed, usually guide the choice of wavevectors and swelling.", "caveats": ["Learned potentials only chose its wavevectors and screened its stability.", "This first-order formula was chosen here over the full quasi-harmonic one because it matched measured expansions better, and this crystal may have been among those compared."]}, "values": {"mean_linear_thermal_expansion_at_300_K_by_PBEsol_in_10⁻⁶/K": 5.9, "mean_linear_thermal_expansion_from_300_to_1000_K_by_PBEsol_in_10⁻⁶/K": 6.3, "mean_Grüneisen_parameter_at_300_K_by_PBEsol": 1.27, "thermal_pressure_coefficient_at_300_K_by_PBEsol_in_MPa/K": 2.53, "Reuss_bulk_modulus_at_300_K_by_PBEsol_in_GPa": "140.4 (and 144.1 at 0 K without vibrations)", "heat_capacity_at_constant_pressure_at_300_K_by_PBEsol_in_J/(K·mol_of_atoms)": 23.2, "volume_at_300_K_with_vibrations_by_PBEsol_in_Å³_per_atom": "19.2 (and 19.08 without them)", "mean_linear_thermal_expansion_at_300_K_in_the_full_quasi-harmonic_approximation_by_PBEsol_in_10⁻⁶/K": 6.1, "share_of_the_positive_part_of_the_expansion_at_300_K_that_modes_with_a_negative_Grüneisen_parameter_cancel_by_PBEsol_in_%": 0}, "structure": {"cell": {"a": 8.514}, "sites": [["Ir", "8c", 0.25, 0.25, 0.25], ["As", "24g", 0, 0.1451, 0.3479]], "relaxed_in": "r²SCAN", "starting_structure": "a measured one from the Crystallography Open Database"}, "notes_on_the_results": {"notes": ["Thermal expansion, quasi-harmonic to first order, in the DFT code with PBEsol, after relaxing the crystal again in that method, to 19.08 Å³ per atom. The phonons are frozen waves at one special wavevector, in a supercell of 32 atoms, with the crystal pulled and pushed by up to 0.8%. The wavevectors were chosen by the learned potentials PET-OMAD and PET-MAD, which give 6.5 and 8.0 × 10⁻⁶/K for the mean coefficient, on structures that the potentials relaxed and DFT didn't. In our tests such a set typically missed a denser one's mean coefficient by 1%, and one time in ten by 4%.", "At 300 K the mean linear coefficient is 5.9 × 10⁻⁶/K. The mean coefficient is 3.1 at 100 K, 5.3 at 200 K, 6.2 at 400 K, 6.3 at 500 K, 6.4 at 700 K, 6.5 at 1000 K and 6.5 at 1300 K, and averages 6.3 from 300 to 1000 K. The modes and the stiffness are kept as at 0 K, so a real crystal's coefficient usually rises further when hot.", "At 300 K the coefficient is the mean Grüneisen parameter, 1.27, times the heat capacity, 2.00 J/(K cm³), over three times the bulk modulus, 142.3 GPa by Reuss's bound, all at the volume that zero-point motion gives at 0 K. The first two multiply to the thermal pressure coefficient, by which the pressure rises at fixed volume: 2.53 MPa/K. The full quasi-harmonic approximation, which lets the crystal soften as it swells and here, as a simplification, takes each frequency as a straight line in the strain, gives 6.1 × 10⁻⁶/K, which is no surer.", "The lowest third of the modes, at 119 cm⁻¹ on average and with 64% of their kinetic energy on As, have a Grüneisen parameter of 0.62, and add 1.0 × 10⁻⁶/K to the mean coefficient. For the middle third (204 cm⁻¹, 72% on As) those are 1.47 and 2.3, and for the highest (268 cm⁻¹, 89% on As) 1.78 and 2.6. In our test, a finer set of wavevectors typically moved such a parameter by under 0.1, but by up to 0.4, and a frequency by up to 6%. No mode at these wavevectors has a negative Grüneisen parameter.", "Zero-point motion changes the static crystal's volume by +0.31%, and warming to 300 K by a further +0.33%, which makes 19.20 Å³ per atom. That takes the bulk modulus from the static crystal's 144.1 GPa to 140.4. The heat capacity at 300 K is 23.0 J/(K·mol of atoms) at constant volume, and 23.2 at constant pressure.", "The calculated modes' frequencies follow, in cm⁻¹ at the volume of 0 K, with each one's Grüneisen parameter under an even pressure in brackets. At H: 3 × 76 (0.07), 3 × 102 (0.71), 3 × 124 (0.87), 3 × 137 (1.06), 3 × 144 (0.46), 3 × 154 (0.50), 2 × 159 (1.84), 161 (1.87), 3 × 208 (1.60), 3 × 224 (1.56), 2 × 224 (1.64), 233 (1.36), 2 × 252 (1.42), 3 × 252 (1.79), 3 × 254 (1.98), 3 × 269 (1.97), 3 × 270 (1.61), 273 (1.78), 2 × 284 (1.71), 313 (1.22).", "In DFT the crystal is stable at the wavevectors that were calculated, near the volume that zero-point motion gives it, and hasn't been tested elsewhere. The electrons are smeared by 0.25 eV, which can hide an instability that comes from states near the Fermi level. The crystal is stable throughout the zone in the learned potentials PET-OMAD, PET-MAD and PET-OMat, on structures that the potentials relaxed and DFT didn't. Left out are defects, melting and other changes of phase, and any anharmonicity beyond the modes' shift with strain."], "on_the_method": {"caveats": ["The wavevectors were chosen by the learned potentials PET-OMAD and PET-MAD, which give 6.5 and 8.0 × 10⁻⁶/K for the mean coefficient, on structures that the potentials relaxed and DFT didn't. In our tests such a set typically missed a denser one's mean coefficient by 1%, and one time in ten by 4%.", "For the middle third (204 cm⁻¹, 72% on As) those are 1.47 and 2.3, and for the highest (268 cm⁻¹, 89% on As) 1.78 and 2.6. In our test, a finer set of wavevectors typically moved such a parameter by under 0.1, but by up to 0.4, and a frequency by up to 6%."]}}, "run_times": {"this_calculation": ["PBEsol single point, 13 runs (16 atoms): from 4 s (3×3×3 k-mesh) to 20 s (5×5×5 k-mesh) on 4 vCPUs, summing to 3.7 min.", "PBEsol single point, 6 runs (32 atoms, 48 k-points): 23 to 36 s each on 16 vCPUs (AMD EPYC), summing to 3.2 min.", "PBEsol relaxation (16 atoms, 4×4×4 k-mesh, 5 steps): 16 s on 4 vCPUs (Intel Xeon).", "The learned potential PET-OMAD, relaxation, and quasi-harmonic phonons in supercells (16-atom unit cell): 2.3 min on 4 vCPUs (AMD EPYC).", "The learned potential PET-MAD, relaxation, and quasi-harmonic phonons in supercells (16-atom unit cell): 2.5 min on 4 vCPUs (AMD EPYC).", "The learned potential PET-OMat, relaxation, and quasi-harmonic phonons in supercells (16-atom unit cell): 2.4 min on 4 vCPUs (AMD EPYC).", "Together these used 96 vCPU-minutes."]}}